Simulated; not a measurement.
{"formula": "Cs3Rb2I5", "space_group": "C2/m", "property": "relaxed structure and formation energy", "method": {"name": "r²SCAN+rVV10", "program": "our DFT code"}, "notes": ["A learned potential took the relaxation's first steps, and DFT finished it. No distortion of lower symmetry was looked for, except any that an order of spins or orbitals brings, so the crystal may be unstable against one.", "The values with spin–orbit coupling rest on a further run, with no atom moved. All the others leave it out. In our tests on six compounds, our DFT code and VASP differed by 0.01 eV per atom on average in the coupling's effect on the formation energy.", "The hull is built from a list of measured and predicted phases of these elements, in the same method. Most of those were relaxed by a learned potential and then loosely by DFT, which in a few left the potential's cell as it was.", "A label such as Cs1 counts that element's sites, in the structure's order.", "The formation energy is relative to bcc Cs, bcc Rb and solid I₂.", "Our list of phases has no other structure of this formula, so none was compared.", "The gap of a halide in r²SCAN+rVV10 is typically 25 to 35% too narrow, by our tests.", "With spin–orbit coupling a gap in r²SCAN+rVV10 is usually too narrow, so it needn't be nearer the real one than the gap without."], "values": {"formation_energy_eV_per_atom": -1.738, "energy_above_hull_meV_per_atom": 28, "cohesive_energy_eV_per_atom": 2.86, "band_gap_eV": 4.41, "gap_is_direct": true, "least_direct_gap_eV": 4.41, "density_g_per_cm3": 3.76, "volume_Å3_per_atom": 53.22, "magnetic_order": "none", "formation_energy_with_spin_orbit_eV_per_atom": -1.725, "band_gap_with_spin_orbit_eV": 4.1, "least_direct_gap_with_spin_orbit_eV": 4.1, "dimensions_of_bonding": 3, "is_polar": false, "nearest_neighbours_Å": {"Rb–I": 3.68, "Cs–I": 3.79}, "neighbours": {"Cs1": "6 I (4 at 3.81 and 2 at 3.83 Å) [CsI₆ octahedron, angles 86 to 94°]", "Cs2": "6 I at 3.79 to 3.84 Å [CsI₆ octahedron, angles 87 to 94°]", "Rb": "6 I (4 at 3.68 and 2 at 3.71 Å) [RbI₆ octahedron, angles 86 to 93°]", "I1": "4 Rb at 3.71 Å and 2 Cs at 3.79 Å", "I2": "3 Rb at 3.68 Å and 3 Cs (2 at 3.82 and 1 at 3.83 Å)", "I3": "1 Rb at 3.68 Å and 5 Cs (4 at 3.81 and 1 at 3.84 Å)"}, "lowest_mixture_of_other_formulas": [{"formula": "CsI", "space_group": "Pm-3m", "share_of_atoms": 0.6, "formation_energy_eV_per_atom": -1.802, "structure_is_from": "the Materials Project"}, {"formula": "RbI", "space_group": "Fm-3m", "share_of_atoms": 0.4, "formation_energy_eV_per_atom": -1.71, "structure_is_from": "the Materials Project"}], "energy_above_that_mixture_meV_per_atom": 28}, "structure": {"cell": {"a": 17.621, "b": 5.316, "c": 13.07, "beta": 119.62}, "sites": [["Cs", "2a", 0, 0, 0], ["Cs", "4i", 0.206, 0, 0.7975], ["Rb", "4i", 0.4019, 0, 0.5952], ["I", "2c", 0, 0, 0.5], ["I", "4i", 0.1959, 0, 0.3132], ["I", "4i", 0.4031, 0, 0.1102]], "relaxed_in": "r²SCAN+rVV10", "before_relaxation": {"source": "a calculated one from the Alexandria database", "space_group": "C2/m", "cell": {"a": 18.049, "b": 5.44, "c": 13.284, "beta": 119.47}, "sites": [["Cs", "2a", 0, 0, 0], ["Cs", "4i", 0.2041, 0, 0.7971], ["Rb", "4i", 0.4016, 0, 0.5965], ["I", "2c", 0, 0, 0.5], ["I", "4i", 0.1971, 0, 0.3119], ["I", "4i", 0.4026, 0, 0.1083]]}}, "notes_on_the_results": {"notes": ["The relaxed crystal is itself among the listed phases, one from Alexandria.", "No moments survive from a start with parallel spins.", "The band gap is direct, at Γ."], "on_the_method": {"known_error": "On compounds with a large volume per atom in our tests, it missed measured formation enthalpies by 0.06 eV per atom and volumes by 1.7% on average. Its competing phases and elements may have used any of our builds. Put on one zero, their energies agreed within 0.13 meV per atom in nine of ten, but about one magnetic run in fifty ended in another state."}}, "run_times": {"relaxation_and_ground_state": ["The learned potential PET-MAD, first guess at the structure, which DFT may not use (10 atoms): 11 s on 4 vCPUs (AMD EPYC).", "Our DFT code, r²SCAN+rVV10 single point, 2 runs (10 atoms): 14 s (16 k-points) and 28 s (24 k-points, spin-polarised) on 4 vCPUs (Intel Xeon).", "Our DFT code, r²SCAN+rVV10 relaxation, 2 runs (10 atoms): 15 s (24 k-points, 6 steps) and 18 s (108 k-points, 2 steps) on 16 vCPUs (Intel Xeon).", "Our DFT code, r²SCAN+rVV10 single point with band energies (10 atoms, 24 k-points, bands at 61 k-points): 13 s on 16 vCPUs (Intel Xeon).", "Our DFT code, r²SCAN+rVV10 single point with band energies (10 atoms, 24 k-points, bands at 5 k-points): 20 s on 4 vCPUs (Intel Xeon).", "Our DFT code, r²SCAN+rVV10+SOC single point with band energies, 2 runs (10 atoms, 16 k-points): 11 s (bands at 10 k-points) and 17 s (with a search for the band edges over many further k-points) on 16 vCPUs (Intel Xeon).", "Together these used 25 vCPU-minutes."]}}